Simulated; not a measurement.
{"formula": "Hg5O4Br2", "space_group": "Ibam", "property": "refractive index and optical absorption", "method": {"name": "r²SCAN by independent particles, moved to HSE06's gap, without excitons, local fields, phonons or spin–orbit coupling", "program": "dft", "known_error": "In our tests on 54 crystals with direct gaps over 1.2 eV, it missed the refractive index measured below the gap by 3% on average, while Abbe numbers were about a quarter too high, and absorption near the edge was often only half the measured."}, "notes": ["The onsets share the error of HSE06's gap. In our tests on 150 semiconductors to which it gave 1 to 4 eV, HSE06 missed the measured gap by 0.3 eV on average, and was up to about 1 eV too narrow in ionic ones."], "caution": "Some of these results are doubtful; see the notes after them.", "structure": {"cell": {"a": 6.247, "b": 12.058, "c": 11.678}, "sites": [["Hg", "4a", 0, 0, 0.25], ["Hg", "8g", 0, 0.3433, 0.25], ["Hg", "8j", 0.2148, 0.1421, 0], ["O", "16k", 0.2028, 0.1437, 0.178], ["Br", "8j", 0.2313, 0.3924, 0]], "relaxed_in": "r²SCAN", "starting_structure": "a measured one from the Crystallography Open Database"}, "values": {"refractive_index_at_long_wavelengths": 2.35, "electronic_permittivity": 5.5, "refractive_index_at_589_nm": 2.59, "refractive_index_at_589_nm_by_polarisation": {"along a": 2.56, "along b": 2.62, "along c": 2.6}, "birefringence_at_long_wavelengths": 0.069, "birefringence_at_589_nm": 0.06, "abbe_number": null, "onset_of_direct_absorption_at_1_per_μm_eV": 2.05, "onset_above_band_gap_eV": 0.93, "onset_of_direct_absorption_at_10_per_μm_eV": 2.75, "direct_absorption_at_589_nm_per_μm": 1.4, "efficiency_of_an_ideal_solar_cell_0.5_μm_thick_by_direct_absorption_percent": 11.9}, "ground_state": {"method": "r²SCAN", "program": "dft", "energy_above_hull_meV_per_atom": 0, "magnetic_order": "none"}, "notes_on_the_results": {"notes": ["Every transition is moved up by 0.71 eV, which makes the least direct gap 1.16 eV, as in HSE06. The band gap in HSE06 is 1.12 eV, and without phonons nothing is absorbed between the two.", "The transition across r²SCAN's least direct gap, at Γ, is weak: its Kane energy 2|p|²/m is 0.01 eV, as a mean over polarisations (0.04 along a, 0.00 along b and 0.00 along c). The first transition at that point whose mean Kane energy is 1 eV or more lies 0.85 eV higher.", "Direct absorption that is under 1 per μm, but can still matter in a thick piece, begins at the least direct gap of 1.16 eV.", "Some polarisation reaches 1 per μm at 2.01 eV, and at 2.48 eV all of them do, a spread of 0.46 eV. By axis, it is first reached at 2.48 eV along a, 2.01 eV along b and 2.23 eV along c.", "Up to 8 eV, the mean ε₂, smoothed by 0.1 eV, has peaks of 4.3 at 5.3 eV and 5.4 at 7.0 eV.", "Light of 589 nm lies above the direct gap, so the index there is the real part of a complex one, which we haven't tested and which can change fast with the wavelength. The mean index rises by 0.2186 from 656 to 486 nm, for an Abbe number of 7.3, which doesn't count, since the crystal absorbs at or near those wavelengths.", "Sunlight (AM1.5G) offers 43.6 mA/cm² above the band gap of 1.12 eV, of which a film 500 nm thick on a mirror, with no reflection at its front, absorbs 16.1. With only the radiative loss of a perfect absorber with that gap, a film's efficiency would be 11.9%. That is as uncertain as the absorption near the edge.", "The shift exceeds the gap that it corrects, so the strength of the absorption near the edge is uncertain. If p, d or f levels of Hg form a band edge, spin–orbit coupling mixes them, which can brighten a weak or forbidden transition, though not one that parity forbids, and can shrink the spread between polarisations.", "The remaining notes are on the crystal's structure and ground state.", "The ground state's band edges weren't searched for again with spin–orbit coupling, so its gap with that may be too wide.", "In r²SCAN, a gap as narrow as this crystal's is often half the real one, or less."]}, "run_times": {"this_property": ["HSE06 single point with band energies (22 atoms, 45 k-points, bands at 6 k-points): 61 s on 16 vCPUs (AMD EPYC).", "r²SCAN single point with independent-particle optics (22 atoms, 81 k-points, 223 bands, k·p interpolation between the k-points): 2.9 min on 4 vCPUs (AMD EPYC).", "r²SCAN single point with independent-particle optics (22 atoms, 81 k-points, 1 k-point for the optics, 27 empty bands): 45 s on 4 vCPUs (AMD EPYC).", "Together these used 31 vCPU-minutes."]}}